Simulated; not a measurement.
{"formula": "TmRhSn", "space_group": "P-62m", "property": "surface energy and work function", "of": {"face": "(1 1 -2 0)", "terminations": ["2 Tm, with Sn at 0.49 Å beneath it as cut", "Tm, with 3 Rh at 0.74 Å beneath it as cut"]}, "method": {"name": "r²SCAN on a slab", "program": "our DFT code", "known_error": "In our r²SCAN tests, work functions were 0.2 eV too low on average and up to 0.7 (37 faces of 16 crystals), and five elements' mean surface energies within 21% of measurement; compounds' are untested."}, "notes": ["The surface stress is rough: in our test on one face of a metal, it went from 0.8 to 1.9 N/m with the mesh and the thickness.", "The slab's two sides differ, so its energy and stress are their means, and any pair of numbers is in the order of the terminations.", "The slab is bare and stoichiometric. A learned potential (PET-OMat) chose its cut and starting positions, from which r²SCAN relaxed it, with its middle held. A reconstruction may have been missed, and no other thickness was tried.", "The values leave out spin–orbit coupling.", "The remaining notes are on the crystal's structure and ground state.", "Tm is calculated as trivalent, with its 4f electrons held in the core, so their moment and levels are left out. Its PAW file is pslibrary's, regenerated with an added f projector that was set by agreement with VASP.", "The ground state's values with spin–orbit coupling are our DFT code's without it, plus the changes that VASP finds in r²SCAN, since our DFT code can't add it with our PAW files that hold 4f electrons in the core."], "caution": "The crystal's structure or ground state is in some doubt; see the notes after the results.", "structure": {"cell": {"a": 7.55, "c": 3.685}, "sites": [["Tm", "3f", 0.4024, 0, 0], ["Rh", "1a", 0, 0, 0], ["Rh", "2d", "1/3", "2/3", 0.5], ["Sn", "3g", 0.7337, 0, 0.5]], "relaxed_in": "r²SCAN", "starting_structure": "a measured one from the Crystallography Open Database", "slab": {"atoms": 27, "thickness_A": 11.3, "surface_cell": {"a": 3.69, "b": 13.08, "gamma": 90.0}}}, "values": {"mean_surface_energy_J_per_m2": 1.49, "work_function_eV": [3.48, 3.66], "mean_tensile_surface_stress_averaged_over_directions_N_per_m": 0.4, "outer_atoms_move_out_from_slab_middle_A": [{"Tm": -0.31}, {"Tm": -0.24}]}, "ground_state": {"method": "r²SCAN", "program": "our DFT code", "energy_above_hull_meV_per_atom": 0, "magnetic_order_without_4f_moments": "none"}, "notes_on_the_results": {"notes": ["The cut breaks 16.6 Tm–Sn (3.25 Å), 14.5 Tm–Rh (2.95 to 3.04 Å) and 8.3 Rh–Sn (2.73 to 2.80 Å) bonds per nm², for the two new faces together.", "Another cut of this face gives 1.5 J/m², as the mean of its two sides.", "The remaining notes are on the crystal's structure and ground state.", "Learned potentials relaxed some other structures of this formula and put them higher, and DFT didn't calculate them, so one may still be lower."]}, "run_times": {"this_property": ["The learned potential PET-OMat, first guess at the structure, which DFT may not use (9 atoms): 10 s on 4 vCPUs (Intel Xeon).", "The learned potential PET-OMat, screening and relaxations of candidate slabs, 3 runs (at most 112 atoms): from 44 s (1 face) to 3.0 min (10 faces) on 16 vCPUs, summing to 4.7 min.", "Our DFT code, r²SCAN relaxation in a fixed cell, 4 runs (cell with vacuum): from 35 s to 1.7 min (both of those: 27 atoms, 30 k-points, 6 steps) on 16 vCPUs, summing to 4.6 min.", "Our DFT code, r²SCAN relaxation in a fixed cell (18 atoms, 50 k-points, cell with vacuum, 5 steps): 2.6 min on 4 vCPUs (Intel Xeon).", "Our DFT code, r²SCAN single point, 5 runs: from 44 s (36 atoms, 60 k-points, cell with vacuum) to 2.4 min (36 atoms, 49 k-points, cell with vacuum) on 16 vCPUs, summing to 7.1 min.", "Our DFT code, r²SCAN single point, 4 runs: from 2.0 min (18 atoms, 120 k-points, cell with vacuum) to 4.5 min (9 atoms, 1,350 k-points) on 4 vCPUs (Intel Xeon), summing to 11 min.", "Together these used 5.3 vCPU-hours.", "These runs were for 5 cuts of its faces together."]}}